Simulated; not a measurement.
{"formula": "Nb3Mn4Al", "space_group": "P4/mmm", "property": "magnetic ground state among collinear orders", "method": {"name": "r²SCAN", "program": "dft", "known_error": "On metals of V to Ni other than oxides and halides in our tests, it told rightly whether a magnet has a net moment or is an antiferromagnet in 82 of 96, made strong magnets' net moments 14% too large on average, and gave moments to 13 of 22 that have no magnetic order. Its competing phases and elements may have used any of our builds. Put on one zero, their energies agreed within 0.13 meV per atom in nine of ten, but about one magnetic run in fifty ended in another state."}, "notes": ["The moments are spins alone, and a site's is that within a sphere whose radius is about 0.4 of its atom's shortest bond.", "A label such as Nb2 counts that element's sites, in the structure's order.", "Plain r²SCAN's moments in the antiferromagnetic metals that we tested were about right where the measured ones are large, but 1 to 2 μB too high where those are about 2 μB or less. Plain r²SCAN also gives moments, small or large, to many metals that have no magnetic order.", "r²SCAN's large moments on Mn made several metals' volumes over 5% too large in our tests."], "caution": "Some of these results are doubtful; see the notes after them.", "values": {"magnetic_order": "antiferromagnetic", "kind_of_order_is_decided_in_this_method": false, "net_moment_μB_per_formula_unit": 0.0, "site_moments_μB": {"Nb2": [0.28, -0.28], "Mn1": [0.05, -0.05], "Mn2": [3.41, -3.41], "Al": [0.11, -0.11]}, "list_of_orders": [{"order": "parallel spins", "energy_meV_per_magnetic_atom": 0}, {"order": "the ground state's order (spins opposed in none of the Mn2–Mn2 pairs at 3.06 Å, none at 3.08 Å and all at 9.47 Å)", "energy_meV_per_magnetic_atom": 0.7}, {"order": "spins opposed in none of the Mn2–Mn2 pairs at 3.06 Å, all at 3.08 Å and all at 9.47 Å", "energy_meV_per_magnetic_atom": 135}, {"order": "spins opposed in none of the Mn2–Mn2 pairs at 3.06 Å, all at 3.08 Å and none at 9.47 Å", "energy_meV_per_magnetic_atom": 135}, {"order": "spins opposed in all of the Mn2–Mn2 pairs at 3.06 Å, all at 3.08 Å and none at 9.47 Å", "energy_meV_per_magnetic_atom": 338}]}, "structure": {"cell": {"a": 3.056, "c": 12.629}, "sites": [["Nb", "1a", 0, 0, 0], ["Nb", "2g", 0, 0, 0.2412], ["Mn", "2h", 0.5, 0.5, 0.1214], ["Mn", "2h", 0.5, 0.5, 0.3772], ["Al", "1b", 0, 0, 0.5]], "relaxed_in": "r²SCAN", "starting_structure": "a calculated one from the Alexandria database"}, "ground_state": {"method": "r²SCAN", "program": "dft", "energy_above_hull_meV_per_atom": 115}, "notes_on_the_results": {"notes": ["By their coarse meshes of k-points, the list's energies can be several meV off.", "The magnetic order is undecided, since the lowest states are too close to rank with confidence. One of them has a net moment of 5.8 μB per formula unit, and the values are for another. Spins are parallel out to 9.18 Å, and opposed in all of the Mn2–Mn2 pairs at 9.53 Å and in none at 9.66 Å. The spins form (001) layers 3.1 to 9.5 Å apart, two up and two down.", "This is the lowest state found from 28 collinear starts. The list's distances and energies, per magnetic atom, are from rougher runs with fewer k-points, on the structure relaxed from parallel spins. With the two compared states relaxed and with the full k-points, this state lies 0.9 meV per magnetic atom below parallel spins. The list leaves out further states, from +137 up. The atoms that count as magnetic here are half of the Mn."]}}